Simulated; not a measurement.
{"formula": "LiNpO2(AsO4)", "space_group": "P-1", "property": "electric field gradients and quadrupole couplings", "method": {"name": "r²SCAN+U (U = 1 eV on Np)", "program": "dft", "known_error": "In our tests on 74 crystals, none a known magnet or with a U, 83 quadrupole couplings lay typically 10% from the measured ones, but small ones can be far off, and in four salts with nearly degenerate d orbitals Fe's Mössbauer splittings were mostly 1.6 to 3 times too large."}, "notes": ["The gradients are for atoms at rest. Vzz is the tensor's principal value of largest size. A coupling is the size of eQVzz/h, for the isotope's tabulated quadrupole moment Q (Stone, IAEA, INDC(NDS)-0833, 2021). A site's number counts its element's sites in the structure's order.", "Spin–orbit coupling is left out, which can move the gradients at and beside Np. In our tests it moved some heavy elements' by next to nothing, and Bi's in Bi₂Se₃ by over half.", "The gradients are those of the magnetic state, whose order, uneven filling of the orbitals or slight distortion can give a site a gradient or an asymmetry that the structure's symmetry forbids. Where it makes a site's atoms differ, the largest is given. An NQR line leaves out the hyperfine field of that order, which would split it.", "The remaining notes are on the crystal's structure and ground state.", "The ground state's moments on neptunium are the spins alone, without the orbital moments that spin–orbit coupling brings. The real moments on neptunium, and their order, may be quite different, or they may vanish.", "With spin–orbit coupling a gap in r²SCAN+U is usually too narrow, so it needn't be nearer the real one than the gap without.", "r²SCAN+U can choose the wrong magnetic order, or give one to a crystal that really has none."], "caution": "Some of these results are doubtful; see the notes after them.", "values": {"sites": {"Li": {"Vzz_1e21_V_per_m2": -0.081, "asymmetry": 0.94, "isotope": "7Li", "quadrupole_coupling_size_MHz": 0.078, "highest_NQR_line_MHz": 0.044}, "Np1": {"Vzz_1e21_V_per_m2": null}, "Np2": {"Vzz_1e21_V_per_m2": null}, "As": {"Vzz_1e21_V_per_m2": -1.35, "asymmetry": 0.1, "Vzz_axis": "towards a neighbouring O", "isotope": "75As", "quadrupole_coupling_size_MHz": 10.2, "highest_NQR_line_MHz": 5.1}, "O1": {"Vzz_1e21_V_per_m2": 3.37, "asymmetry": 0.38, "isotope": "17O", "quadrupole_coupling_size_MHz": 2.08, "highest_NQR_line_MHz": 0.609}, "O2": {"Vzz_1e21_V_per_m2": 12.2, "asymmetry": 0.22, "isotope": "17O", "quadrupole_coupling_size_MHz": 7.52, "highest_NQR_line_MHz": 2.24}, "O3": {"Vzz_1e21_V_per_m2": 1.93, "asymmetry": 0.27, "isotope": "17O", "quadrupole_coupling_size_MHz": 1.19, "highest_NQR_line_MHz": 0.353}, "O4": {"Vzz_1e21_V_per_m2": 12.4, "asymmetry": 0.1, "isotope": "17O", "quadrupole_coupling_size_MHz": 7.68, "highest_NQR_line_MHz": 2.3}, "O5": {"Vzz_1e21_V_per_m2": 12.7, "asymmetry": 0.35, "isotope": "17O", "quadrupole_coupling_size_MHz": 7.86, "highest_NQR_line_MHz": 2.3}, "O6": {"Vzz_1e21_V_per_m2": 13.2, "asymmetry": 0.28, "isotope": "17O", "quadrupole_coupling_size_MHz": 8.15, "highest_NQR_line_MHz": 2.41}}}, "structure": {"cell": {"a": 5.018, "b": 5.314, "c": 10.059, "alpha": 89.79, "beta": 82.8, "gamma": 74.94}, "sites": [["Li", "2i", 0.0473, 0.5575, 0.2301], ["Np", "1a", 0, 0, 0], ["Np", "1h", 0.5, 0.5, 0.5], ["As", "2i", 0.4193, 0.9795, 0.2575], ["O", "2i", 0.1802, 0.5072, 0.5995], ["O", "2i", 0.1925, 0.1697, 0.1633], ["O", "2i", 0.2371, 0.6955, 0.0164], ["O", "2i", 0.268, 0.1501, 0.8348], ["O", "2i", 0.2886, 0.7388, 0.3257], ["O", "2i", 0.4648, 0.1675, 0.3808]], "relaxed_in": "r²SCAN+U (U = 1 eV on Np)", "starting_structure": "a guess, made by putting other elements into another crystal's structure, and relaxing or resizing it with learned potentials"}, "ground_state": {"method": "r²SCAN+U", "program": "dft", "energy_above_hull_meV_per_atom": 0, "magnetic_order": "ferromagnetic", "kind_of_order_is_decided_in_this_method": false}, "notes_on_the_results": {"notes": ["In 10²¹ V/m², Vzz comes out as +116 (asymmetry 0.09) at Np1 and +98.7 (asymmetry 0.65) at Np2. That isn't given as a value, since the f shell may be partly filled, and this calculation can't be relied on for which of its orbitals are filled.", "By Löwdin's projections, As's p orbital along the axis of Vzz holds 0.66 electrons, and the two across it 0.65 each on average. These counts move charge from anions to cations, so they compare only between sites with like neighbours, and to about 0.03 electron. In our tests an imbalance of under 0.2 electron followed the gradient poorly.", "Where the asymmetry is near 1, Vzz's sign and axis say little.", "The remaining notes are on the crystal's structure and ground state.", "The magnetic order is undecided, since the lowest states are too close to rank with confidence.", "The gap depends on the order: in r²SCAN+U and on the same k-points, another state, with opposed spins and no net moment, has a gap that is 0.14 eV wider.", "The electrons with a U may settle in several states, and this is the lowest that a search found in this cell."]}, "run_times": {"this_property": ["r²SCAN+U single point with electric field gradients (18 atoms, 168 k-points, spin-polarised): 60 s on 16 vCPUs (Intel Xeon).", "r²SCAN+U single point (18 atoms, 168 k-points, spin-polarised): 56 s on 16 vCPUs (Intel Xeon).", "Together these used 31 vCPU-minutes."]}}